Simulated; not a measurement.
{"formula": "Ca3Si", "space_group": "Pnma", "property": "optical response and colour of a metal", "method": {"name": "r²SCAN", "program": "dft", "known_error": "In our tests on 21 metals, its reflectance near 633 nm missed the measured one by 4 percentage points in the median, but by 19 to 28 in copper, TiN and AuAl₂, and in an earlier test by 38 in VN."}, "notes": ["The spectrum is that of independent particles, without local fields or spin–orbit coupling. The free electrons' damping isn't calculated, but taken as 0.1 eV. The transitions between bands are smeared by 0.1 eV, and their lifetimes, which would smooth peaks and dips, are left out.", "A reflectance is a flat surface's at normal incidence, and the colour is that of its mirror reflection in daylight. They and ε are means over polarisations. The film is free-standing and has that mean ε, and the sunlight is AM1.5G. The sphere is far smaller than the wavelength, and a value for a range is a mean over photon energy."], "caution": "Some of these results are doubtful; see the notes after them.", "values": {"unscreened_plasma_energy_of_free_electrons_eV": null, "polarisation_of_plasmon_and_onset": "none, as they are those of the mean ε", "lowest_plasmon_eV": null, "interband_onset_eV": null, "reflectance_percent": {"450 nm": 48, "550 nm": 55, "633 nm": 55, "650 nm": 55}, "permittivity_at_633_nm": {"ε1": -0.04, "ε2": 20}, "interband_ε2": {"0.5 eV": 26, "0.75 eV": 21, "1 eV": 15, "1.25 eV": 12, "1.5 eV": 18, "2 eV": 20, "3 eV": 7.0, "5 eV": 4.2}, "plasmonic_quality_−ε1/ε2_at_633_nm": 0.0, "colour_CIELAB": {"L*": 79, "a*": -1, "b*": 7, "C*": 7}, "sunlight_absorbed_by_an_opaque_piece_percent": 51, "daylight_through_a_10_nm_film_percent": 31, "width_of_hyperbolic_range_eV": 0.0, "absorption_of_a_small_sphere_in_water_um2_per_um3": {"400 to 700 nm": 26, "700 to 1350 nm": 4.9}, "mean_interband_ε2_from_800_to_2500_nm": 17}, "structure": {"cell": {"a": 7.795, "b": 9.72, "c": 6.712}, "sites": [["Ca", "4c", 0.0349, 0.25, 0.1144], ["Ca", "8d", 0.1768, 0.0591, 0.677], ["Si", "4c", 0.3948, 0.25, 0.9649]], "relaxed_in": "r²SCAN", "starting_structure": "a calculated one from the Alexandria database"}, "ground_state": {"method": "r²SCAN", "program": "dft", "energy_above_hull_meV_per_atom": 73, "magnetic_order": "none"}, "notes_on_the_results": {"notes": ["In this method it is a semimetal, whose few free carriers depend on how the Fermi level is smeared. Their plasma energy comes out about 0.8 eV (0.6 along a, 0.8 along b and 1.0 along c), which is too rough to count as a value, and the plasmon gets none either.", "Up to 8 eV, the mean ε₂ of the transitions between bands has local peaks of 23 at 1.7 eV and 4.2 at 5.3 eV. It is already over 1 at 0.3 eV, the lowest energy that is looked at, so no onset is given.", "At 633 nm, by axis, ε is −3.2 + 19i along a, 7.9 + 24i along b and −4.8 + 17i along c. Depending on the polarisation, it reflects 56% along a, 53% along b and 57% along c, a contrast of 4 points.", "Between 0.5 and 5 eV, a small sphere of it in water absorbs with its most prominent peak at 3.78 eV, where its cross-section for each volume is 79 μm² per μm³ and ε is −1.8 + 3.9i for the polarisation that absorbs most. The sphere's plasmon needs ε₁ near −3.5 and a small ε₂.", "From 4.64 eV to 5.55 eV, ε₁ is negative for one polarisation and positive for another, and that is the widest of several such stretches. But to count as hyperbolic it has to be larger in size than ε₂ in both, and no such range is 0.05 eV wide. Within that stretch it comes nearest at 5.35 eV, where ε is 0.93 + 4.7i along a, −0.76 + 3.8i along b and −0.72 + 4.3i along c."]}, "run_times": {"this_property": ["r²SCAN single point with independent-particle optics (16 atoms, 120 k-points, 60-point k-mesh for the optics, 265 bands, k·p interpolation between the k-points): 41 s on 16 vCPUs (AMD EPYC)."]}}